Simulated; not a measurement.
{"material": "amorphous SiO₂/largely crystalline HfO₂ with an oxide layer of 75% Pm and 25% Sn", "family": "dipole layers between amorphous silica and largely crystalline hafnia", "design": {"dopant": "Sn", "codopant": "Pm", "share": 75}, "added_cations_1e14_per_cm2": {"Pm": 5.44, "Sn": 1.81}, "method": "Learned potentials made this structure. NEP89 quenched the two films, and PET-MAD relaxed them, and then, with every mass set to 25 u, melted the middle of the stack at 5000 K, held it at 3200 K for 4.5 ps, cooled it to 1400 K in 9 ps and then to 100 K, and relaxed it. r²SCAN in our DFT code at 500 eV (PAW, Γ point, dipole correction) then relaxed it for up to 12 steps, towards 0.12 eV/Å. Atoms tagged 0 stayed where the potentials put them, and those tagged 2 moved as one body. The undoped stacks' and crystalline oxides' values were calculated beforehand in our DFT code, with the same PAW files. A threshold shift is the vacuum step of a blank, which is the same stack with a layer of HfO₂, less this stack's. The learned potential is poor for open 4f shells, so it melted La in place of Pm, and only the DFT relaxation tells the two apart. There Pm is trivalent, with its 4f electrons held in the core, so their levels are left out of the gap.", "check_against_measurements": "This method missed its check: for six elements, differences between mean shifts were 0.32 V off, where 0.25 was allowed and predicting no change gives 0.44. That supports a large change's direction, and not its size. The other quantities are unchecked. No measured shift was compared for Pm. No measured shift was compared for Sn.", "limits": "There is no silicon channel, gate metal or fixed charge, and the layer was put at the interface by hand. The potentials have no explicit long-range electrostatics. PET-MAD's energies favour large dipoles more than r²SCAN's do, so it probably exaggerates differences between layers. The slab's free faces can set its gap. The melt's height is fixed by an assumed volume for each oxide, which the added thickness mostly repeats.", "note": "This is one small glass. Its step scatters from glass to glass by 0.6 to 1.2 V, depending on the layer, so only the mean of many is a prediction. A state's shares are as our DFT code divides it among the atoms, and another division would give other shares.", "caution": "Some of these results are doubtful; see the notes after them.", "zero_of_the_shifts": "The blank only adds HfO₂ to HfO₂, which should shift nothing, yet its vacuum step lies 0.26 ± 0.05 V from that of the stack with no layer, for an unknown cause. So the zero of these shifts is unsure by about that much, and those from the blank were mostly more negative than the measured ones.", "threshold_shift_of_all_cells_V": {"mean": -0.425, "standard_error": 0.08, "cells": 123, "mean_from_the_stack_with_no_layer": -0.168}, "r2SCAN": {"vacuum_step_hafnia_less_silica_eV": -2.299, "slab_gap_eV": 3.67, "highest_filled_state_shares": {"Si": 0.02, "O": 0.95, "Hf": 0.0, "Pm": 0.01, "Sn": 0.01}, "lowest_empty_state_shares": {"Si": 0.03, "O": 0.53, "Hf": 0.12, "Pm": 0.04, "Sn": 0.29}, "threshold_shift_V": -0.006, "largest_force_left_eV_per_angstrom": 0.071, "dopants": {"Pm": {"effective_coordination_number": 5.78, "oxygen_bond_angstrom": 2.384, "share_of_its_oxygens_on_Si": 0.42, "share_of_its_oxygens_on_Hf": 0.77}, "Sn": {"effective_coordination_number": 4.66, "oxygen_bond_angstrom": 2.021, "share_of_its_oxygens_on_Si": 0.7, "share_of_its_oxygens_on_Hf": 0.4}}, "Si_O_Si_bridges": 37, "oxygens_on_one_Si": 22, "O_O_bonds": 0}, "structure_from_the_learned_potentials": {"cell_angstrom": [10.5, 10.5, 29.0], "elements": "Si O Si Si Si O O Si O O Si O O O O O Si O Si O O O O Si O Si Si O O O O Si O O O Si Si Si O O O Si Si Si Si O Si O O O O O O Si O O Si O O O O O O O O O Si O O Si O O Hf Hf O O O O Hf O Hf O O O O O O O Hf O O O O Hf Hf O O O Hf Hf O O Hf Hf O O O Hf O O O O O O O Hf Hf O Hf O O O O O O O O Hf O Hf O Hf Hf O O Hf O Hf O Hf O Hf Hf O Pm O O O Sn Pm O O O Pm Pm O O O O O Pm O Pm O Sn", "tags": "000101000001100001110101011000110100001110110110101011000011010011101011212221211122111211212222122122212211221122212211112211121211211221221111111111111111111111111", "positions_angstrom": [[4.517, 4.554, 6.083], [3.075, 4.313, 6.776], [4.161, 9.939, 6.1], [5.373, 7.201, 10.73], [8.043, 7.101, 6.166], [4.407, 0.573, 10.122], [4.951, 3.144, 5.426], [3.866, 0.668, 8.581], [1.1, 3.578, 8.443], [8.564, 9.489, 8.532], [5.426, 1.963, 6.444], [8.524, 8.993, 11.285], [1.263, 9.917, 11.996], [9.339, 2.092, 8.171], [1.422, 2.11, 6.336], [8.844, 5.83, 5.569], [1.598, 0.598, 6.916], [5.966, 1.867, 17.61], [3.108, 6.249, 12.399], [3.856, 6.905, 11.144], [9.036, 8.365, 6.228], [5.083, 10.106, 19.077], [6.899, 2.22, 7.009], [1.131, 9.9, 15.51], [2.257, 0.732, 8.395], [1.643, 3.793, 12.816], [8.505, 10.076, 10.085], [7.51, 6.721, 7.663], [4.508, 1.939, 7.797], [8.569, 0.456, 6.274], [0.215, 4.575, 12.77], [8.781, 6.438, 16.259], [5.689, 4.797, 7.19], [4.568, 9.689, 16.447], [2.621, 10.382, 5.881], [6.006, 6.187, 7.962], [9.541, 4.578, 6.285], [8.461, 1.982, 6.79], [2.645, 4.756, 11.976], [5.762, 6.2, 9.536], [9.703, 0.646, 10.377], [9.264, 9.726, 7.064], [5.665, 10.318, 10.854], [5.024, 2.169, 16.276], [1.624, 3.633, 6.89], [1.833, 7.256, 12.683], [1.874, 8.871, 13.022], [5.227, 0.574, 5.628], [5.753, 0.015, 12.505], [0.638, 4.596, 6.026], [8.944, 2.648, 12.434], [5.017, 7.252, 7.241], [9.076, 7.136, 14.859], [6.827, 5.23, 12.238], [9.304, 4.631, 7.918], [4.519, 5.859, 5.092], [5.155, 7.275, 5.615], [0.322, 10.137, 7.109], [6.332, 6.761, 11.97], [3.882, 6.203, 13.814], [6.736, 7.377, 5.231], [1.452, 2.305, 12.241], [4.384, 8.617, 5.194], [4.37, 9.854, 7.74], [6.182, 3.91, 11.615], [9.879, 3.749, 10.351], [9.469, 4.076, 11.87], [8.979, 3.137, 5.768], [2.165, 3.818, 14.36], [10.008, 3.449, 8.803], [1.867, 0.732, 15.01], [0.8, 8.847, 14.297], [3.556, 2.712, 22.388], [1.86, 6.382, 19.808], [8.8, 1.301, 21.902], [3.558, 1.34, 23.862], [1.809, 3.83, 22.086], [4.004, 6.001, 16.36], [0.058, 2.715, 22.383], [8.31, 10.128, 18.877], [5.291, 1.392, 19.706], [7.056, 2.229, 20.215], [5.305, 1.301, 21.902], [3.554, 6.6, 23.833], [10.253, 10.261, 16.303], [0.18, 7.65, 20.233], [0.048, 0.176, 20.018], [1.811, 9.086, 22.074], [5.218, 6.499, 19.715], [7.574, 2.728, 15.429], [7.057, 4.16, 23.906], [5.799, 4.745, 18.545], [3.553, 4.158, 23.908], [0.06, 7.97, 22.354], [5.305, 5.308, 23.472], [8.805, 3.827, 22.091], [2.045, 7.302, 18.074], [3.563, 9.396, 23.892], [8.81, 0.045, 23.48], [3.534, 8.885, 18.056], [5.305, 3.828, 22.096], [0.059, 4.16, 23.901], [7.06, 7.966, 22.358], [3.889, 4.46, 17.609], [0.056, 6.6, 23.826], [5.302, 6.555, 21.88], [2.339, 10.208, 18.932], [10.428, 3.749, 17.895], [5.314, 9.084, 22.077], [1.809, 6.56, 21.876], [0.482, 5.094, 19.279], [5.016, 1.4, 14.876], [7.054, 1.342, 23.863], [0.061, 9.397, 23.892], [0.059, 1.341, 23.853], [8.875, 1.323, 19.716], [3.561, 7.967, 22.356], [7.054, 6.6, 23.834], [7.19, 3.666, 17.26], [3.587, 7.736, 20.202], [3.478, 5.187, 19.446], [8.557, 4.367, 18.484], [8.801, 6.556, 21.877], [7.063, 9.397, 23.897], [8.796, 2.08, 17.73], [3.557, 2.28, 20.132], [9.416, 0.484, 13.759], [1.808, 5.308, 23.465], [10.056, 5.461, 16.579], [7.054, 2.714, 22.389], [2.013, 8.98, 16.481], [5.009, 9.788, 14.532], [8.806, 5.308, 23.467], [10.35, 2.762, 15.792], [6.922, 7.488, 20.198], [5.312, 0.046, 23.481], [1.813, 1.303, 21.9], [8.907, 1.248, 15.664], [8.809, 9.085, 22.075], [1.812, 0.046, 23.478], [1.912, 4.429, 16.994], [1.652, 1.387, 19.737], [1.79, 2.519, 15.854], [5.158, 7.583, 18.08], [8.289, 8.765, 13.51], [10.464, 2.669, 20.152], [3.575, 2.373, 16.987], [7.056, 0.397, 10.242], [10.48, 0.992, 12.131], [0.105, 9.12, 18.409], [8.734, 7.549, 17.486], [6.598, 4.967, 13.835], [1.198, 2.12, 17.92], [6.815, 9.177, 17.506], [1.705, 6.398, 15.653], [5.328, 3.795, 16.094], [5.548, 8.754, 10.454], [7.346, 10.348, 15.347], [6.056, 8.02, 14.722], [7.304, 5.652, 16.321], [6.684, 2.328, 13.15], [3.359, 9.202, 13.618], [8.816, 6.262, 19.625], [8.42, 5.294, 11.938], [5.534, 6.092, 15.051]]}, "structure_after_r2SCAN": {"cell_angstrom": [10.5, 10.5, 29.0], "elements": "Si O Si Si Si O O Si O O Si O O O O O Si O Si O O O O Si O Si Si O O O O Si O O O Si Si Si O O O Si Si Si Si O Si O O O O O O Si O O Si O O O O O O O O O Si O O Si O O Hf Hf O O O O Hf O Hf O O O O O O O Hf O O O O Hf Hf O O O Hf Hf O O Hf Hf O O O Hf O O O O O O O Hf Hf O Hf O O O O O O O O Hf O Hf O Hf Hf O O Hf O Hf O Hf O Hf Hf O Pm O O O Sn Pm O O O Pm Pm O O O O O Pm O Pm O Sn", "tags": "000101000001100001110101011000110100001110110110101011000011010011101011212221211122111211212222122122212211221122212211112211121211211221221111111111111111111111111", "positions_angstrom": [[4.517, 4.554, 6.083], [3.075, 4.313, 6.776], [4.161, 9.939, 6.1], [5.131, 6.952, 10.7], [8.043, 7.101, 6.166], [4.283, 0.481, 10.148], [4.951, 3.144, 5.426], [3.866, 0.668, 8.581], [1.1, 3.578, 8.443], [8.564, 9.489, 8.532], [5.426, 1.963, 6.444], [8.343, 8.817, 11.251], [0.935, 9.831, 11.8], [9.339, 2.092, 8.171], [1.422, 2.11, 6.336], [8.844, 5.83, 5.569], [1.598, 0.598, 6.916], [5.473, 1.438, 17.397], [2.704, 6.037, 12.152], [3.619, 6.493, 10.916], [9.036, 8.365, 6.228], [4.593, 9.596, 18.794], [6.899, 2.22, 7.009], [0.702, 9.43, 15.244], [2.257, 0.732, 8.395], [1.296, 3.617, 12.819], [8.338, 9.932, 10.082], [7.51, 6.721, 7.663], [4.508, 1.939, 7.797], [8.569, 0.456, 6.274], [-0.116, 4.434, 12.833], [8.312, 6.034, 16.052], [5.689, 4.797, 7.19], [4.102, 9.289, 16.221], [2.621, 10.382, 5.881], [6.006, 6.187, 7.962], [9.541, 4.578, 6.285], [8.461, 1.982, 6.79], [2.266, 4.498, 11.875], [5.769, 6.085, 9.524], [9.395, 0.614, 10.395], [9.264, 9.726, 7.064], [5.471, 10.08, 10.813], [4.558, 1.745, 16.047], [1.624, 3.633, 6.89], [1.469, 7.109, 12.156], [1.486, 8.65, 12.704], [5.227, 0.574, 5.628], [5.609, -0.274, 12.462], [0.638, 4.596, 6.026], [8.652, 2.487, 12.389], [5.017, 7.252, 7.241], [8.644, 6.822, 14.712], [6.472, 4.894, 12.137], [9.304, 4.631, 7.918], [4.519, 5.859, 5.092], [5.155, 7.275, 5.615], [0.322, 10.137, 7.109], [5.977, 6.464, 12.001], [3.34, 6.076, 13.648], [6.736, 7.377, 5.231], [1.087, 2.094, 12.384], [4.384, 8.617, 5.194], [4.37, 9.854, 7.74], [5.997, 3.554, 11.421], [9.775, 3.701, 10.365], [9.186, 3.923, 11.852], [8.979, 3.137, 5.768], [1.806, 3.645, 14.369], [10.008, 3.449, 8.803], [1.421, 0.309, 14.843], [0.342, 8.531, 13.924], [3.007, 2.153, 22.115], [1.317, 5.907, 19.535], [8.25, 0.742, 21.63], [3.009, 0.781, 23.589], [1.26, 3.271, 21.813], [3.468, 5.532, 16.144], [-0.492, 2.157, 22.11], [7.849, 9.681, 18.419], [4.764, 0.88, 19.421], [6.528, 1.684, 19.963], [4.756, 0.743, 21.629], [3.005, 6.041, 23.56], [9.844, 9.766, 16.08], [-0.374, 7.182, 19.944], [-0.481, -0.373, 19.737], [1.262, 8.528, 21.801], [4.695, 6.017, 19.446], [7.114, 2.284, 15.246], [6.508, 3.602, 23.634], [5.272, 4.286, 18.336], [3.004, 3.599, 23.635], [-0.489, 7.411, 22.081], [4.756, 4.749, 23.199], [8.256, 3.268, 21.818], [1.428, 6.843, 17.799], [3.013, 8.837, 23.619], [8.26, -0.513, 23.207], [3.02, 8.393, 17.737], [4.755, 3.269, 21.823], [-0.49, 3.602, 23.628], [6.51, 7.408, 22.085], [3.369, 3.976, 17.382], [-0.493, 6.041, 23.553], [4.753, 5.996, 21.607], [1.765, 9.686, 18.563], [9.918, 3.308, 17.736], [4.765, 8.526, 21.804], [1.26, 6.001, 21.603], [-0.095, 4.615, 19.162], [4.633, 1.011, 14.633], [6.505, 0.783, 23.59], [-0.488, 8.839, 23.619], [-0.491, 0.782, 23.58], [8.35, 0.777, 19.458], [3.012, 7.409, 22.083], [6.505, 6.042, 23.562], [6.685, 3.287, 17.045], [3.045, 7.243, 19.927], [2.944, 4.725, 19.2], [8.038, 4.005, 18.255], [8.252, 5.998, 21.604], [6.514, 8.838, 23.624], [8.32, 1.7, 17.56], [3.014, 1.729, 19.864], [8.874, 0.202, 13.644], [1.259, 4.749, 23.192], [9.583, 5.049, 16.374], [6.505, 2.155, 22.116], [1.595, 8.396, 16.088], [4.604, 9.432, 14.32], [8.257, 4.749, 23.194], [9.866, 2.325, 15.581], [6.404, 6.979, 19.933], [4.762, -0.513, 23.208], [1.263, 0.745, 21.628], [8.413, 0.79, 15.621], [8.26, 8.526, 21.802], [1.263, -0.513, 23.205], [1.376, 3.978, 16.898], [1.118, 0.841, 19.455], [1.284, 2.108, 15.648], [4.64, 7.093, 17.795], [7.914, 8.496, 13.422], [9.93, 2.123, 19.889], [3.09, 1.91, 16.734], [6.834, 0.131, 10.16], [10.112, 0.808, 12.167], [-0.412, 8.618, 18.12], [8.228, 7.103, 17.331], [6.005, 4.521, 13.671], [0.704, 1.662, 17.677], [6.275, 8.648, 17.237], [1.207, 5.894, 15.513], [4.843, 3.37, 15.893], [5.213, 8.524, 10.487], [6.924, 9.862, 15.269], [5.644, 7.646, 14.619], [6.832, 5.245, 16.083], [6.424, 2.02, 13.017], [2.975, 8.941, 13.332], [8.322, 5.862, 19.372], [8.076, 5.082, 11.959], [5.0, 5.748, 14.839]]}, "notes_on_the_results": {"known_limit": "Where our DFT code holds a lanthanide's 4f shell in the core, it uses pslibrary's PAW files with an added f projector. That projector was set by agreement with VASP, so a repeat in VASP isn't wholly independent. "}, "run_times": ["melt and quench of 2 cells with the learned potential PET-MAD, 64 runs (165 atoms): 2,199 to 6,314 s each on 4 vCPUs (AMD EPYC, Intel Xeon).", "r²SCAN relaxation in our DFT code, 126 runs (165 atoms): 157 to 1,215 s each on 16 vCPUs (AMD EPYC, Intel Xeon).", "HSE06 single point in our DFT code, 4 runs (165 atoms): 413 to 1,012 s each on 16 vCPUs (AMD EPYC, Intel Xeon)."]}